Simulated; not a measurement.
{"what": "Modifying a surface, as before an etch: added S, on bare Al(110)", "coverage": "12 S atoms in the cell, which is 13.3 per nm², or 3/2 for each (1×1) cell of the unreconstructed face", "series": "The coverage changes, through 1, 2, 4, 6, 8, 12 and 16 in the cell.", "method": "Plane-wave PAW DFT in our DFT code, with a smooth cutoff centred on 570 eV, a shifted 3×4 mesh, a dipole correction, and Gaussian smearing of 0.2 eV, extrapolated to zero. Slabs and gases were relaxed in r²SCAN+rVV10. RPBE and rev-vdW-DF2 are single points on the r²SCAN+rVV10 structures and lattice, and of those only rev-vdW-DF2 has dispersion. The cell keeps the untreated lattice, so a modified layer can be strained. Energies have no zero-point, thermal or spin–orbit terms, and none is a barrier. Each slab's energy had a search for lower electronic states, spin-polarised ones included. Each gas is the lowest of a few shapes, in each functional's own lowest spin, which needn't be the measured ground state.", "starting_surface": "Al₆₄, over 90.0 Å². The slab was cut from the bulk crystal, with 8 atomic layers. The lowest 3 are held at the bulk's places.", "search": "Basin hopping with short anneals, on the learned potentials PET-MAD-XS and PET-MAD-S (1.6), which have no spin, tried 14,071 structures, with the added atoms on the surface, in its bonds and beneath it. From the lowest, 200 more were tried on another learned potential. The lowest structures with other added elements were also tried here, first on a learned potential. The surface's own atoms could move, but none was added or lost. A structure didn't count if a molecule had come off, if two like added atoms had bonded, if one lay among the held atoms, or if it stood over 6 Å above the starting top. DFT calculated 20 of them and relaxed 5, with PET-MAD-S choosing the optimiser's steps. DFT ranked them without spin, apart from the few that had a search for lower states. The lowest in this cell needn't be the real surface's form, nor one that it can reach.", "known_errors": "This kind's check against measurements passed for structures, and missed for energies and levels. In r²SCAN+rVV10, 25 bond lengths of adatoms on metals, Si and Ge were off by a mean 1.3% (0.03 Å), and the commonest site was right in all 30 layers, though for I on Ni(100) the lowest structure was a rebuilt one, and not the measured overlayer. It overbound H, O, Cl and I on metals by a mean 12% of the bond to the free atom (0.41 eV in 14 cases, against a mark of 8%), and by 28% in the four with a halogen. On those 14, rev-vdW-DF2 erred by 12% and RPBE by 5%. They take the lowest calculated coverage, which can be below the measured one. In r²SCAN+rVV10, eight changes of a work function, ionisation energy or electron affinity were off by a mean 38% (0.51 eV, against a mark of 25%), and 11 of 12 measured signs were right. The largest error was 87% (2.6 eV), for O on diamond, where the search found a rebuilt layer that the real surface needn't have. Against nine measured enthalpies of reactions among main-group gases, the bare electronic energies were off by a mean 2% (0.16 eV) in r²SCAN+rVV10, 8% in RPBE, 5% in rev-vdW-DF2 and 2% in HSE06. Against four of tungsten's fluorides, which also lack spin–orbit coupling, r²SCAN+rVV10 overbound by a mean 7% (0.9 eV). Removal energies haven't been checked against measurements, and aren't etch rates. They can jump by several eV between coverages, with how well the hole heals. Of about 1,600 whose remaining atoms another calculation also reached, a fifth were over 10% lower with the rest in its lowest known form. RPBE's removal energies can be far below the others'. In one test each on Si, TiN and HfO₂, relaxing the slabs in RPBE at its own volume raised them by 1, 5 and 19% (up to 0.65 eV), which closed under a fifth of that difference. A second search, twice as hard and from another seed, ended over 0.05 eV a cell above or below the first in 3 of 78 plain overlayers, and in 33 of 76 rebuilt layers. Those 33 differed by a median 3% of the mean reaction energy (0.04 eV), and four by over 10%. On the same structures and one k-point, VASP differed from our DFT code by a mean 0.7% in both 173 reaction energies (0.01 eV) and 100 removal energies (0.03 eV). Lower structures can still have been missed. A rebuilt layer's shift of levels depends on the structure that its search ended in, which all the methods share. In 76 such layers a second search moved it by a mean 22% (0.24 eV) in r²SCAN+rVV10, and by up to 2 eV, with a change of sign. It moved 78 plain overlayers' shifts by a mean 4%, and seven of those by 0.05 to 0.5 eV.", "lowest_structure_in_r²SCAN+rVV10": "Back bonds broken in the cell: 42. Added atoms that lie beneath a neighbour: 6. Atoms other than H, N, O, S and halogens that lie over 1.2 Å from the starting places that they best match: 8 Al (up to 3.9 Å; 6 lifted by over 1.5 Å, and at most 3.5). With so many moved, another matching of the atoms could give far fewer broken and new bonds. New bonds among the surface's own atoms: 4 Al–Al.", "reaction_energies_eV (negative is downhill)": [{"reaction": "1/2 S₂(g) → S(surface)", "mean_from_the_starting_surface": {"r²SCAN+rVV10": -2.69, "RPBE": -2.19, "rev-vdW-DF2": -2.6}, "methods_on_its_sign": "they agree", "mean_from_8_to_12_in_the_cell": {"r²SCAN+rVV10": -2.69, "RPBE": -2.29, "rev-vdW-DF2": -2.63}}, {"reaction": "S(g) → S(surface)", "mean_from_the_starting_surface": {"r²SCAN+rVV10": -5.12, "RPBE": -4.53, "rev-vdW-DF2": -5.06}, "methods_on_its_sign": "they agree"}, {"reaction": "H₂S(g) → S(surface) + H₂(g)", "mean_from_the_starting_surface": {"r²SCAN+rVV10": -1.88, "RPBE": -1.42, "rev-vdW-DF2": -1.83}, "methods_on_its_sign": "they agree"}], "taking_off_an_atom": {"about": "The energy to take one atom of the surface into the gas, alone or with ligands from within 5 Å. PET-MAD-S ranked up to 12 unlike atoms that have enough within that reach, mostly with only their own and the nearest others, and DFT relaxed what the easiest of those left behind. That had no further search, so each value is an upper bound on its reaction's energy in this cell. A lone atom was taken from a modified site. Bonds and moves are net changes, since a like atom can drop into the hole. Only these products were tried.", "from_this_surface": [{"leaves_as": "Al(g)", "its_unpaired_electrons_in_r²SCAN+rVV10": 1, "energy_eV": {"r²SCAN+rVV10": 4.5, "RPBE": 4.01, "rev-vdW-DF2": 4.05}, "methods_on_the_sign": "they agree", "bonds_cut": {"Al–Al": 2, "Al–S": 3}, "net_bonds_gained_by_the_rest": {"Al–S": 2}, "atoms_tried": 4, "largest_move_of_the_rest_Å": 1.35}], "from_the_starting_surface": [{"leaves_as": "Al(g)", "its_unpaired_electrons_in_r²SCAN+rVV10": 1, "energy_eV": {"r²SCAN+rVV10": 3.92, "RPBE": 3.27, "rev-vdW-DF2": 3.48}, "methods_on_the_sign": "they agree", "bonds_cut": {"Al–Al": 7}, "atoms_tried": 3, "largest_move_of_the_rest_Å": 0.09}]}, "the_modified_layer": {"about": "All in r²SCAN+rVV10, as means over each group. For the surface's own atoms, two numbers are the values before and after the modification. Bonds are judged by distance. A back bond joins two of the starting surface's atoms, other than H and terminal groups, and counts as broken once it's 25% longer or another atom has gone into it. ICOHP (more negative for a stronger covalent bond, and not a bond energy) and the bond order ICOBI come from our DFT code's own, still provisional projection, and compare only between bonds of the same elements. Bader's charges are left out where their basins are in doubt. Löwdin's depend on the projection, and show only trends.", "added_atoms": [{"atoms": "6 S, bonded to 3 Al, with at least one of those over 0.6 Å above it", "height_over_those_Å": -0.11, "Bader_charge_e": -1.63, "Löwdin_charge_e": -0.32, "S–Al": {"length_Å": 2.319, "range_Å": [2.22, 2.53], "ICOHP_eV": -4.66, "ICOBI": 0.65}}, {"atoms": "4 S, bonded to 3 Al", "height_over_those_Å": 0.89, "Bader_charge_e": -1.58, "Löwdin_charge_e": -0.33, "S–Al": {"length_Å": 2.334, "range_Å": [2.3, 2.37], "ICOHP_eV": -4.57, "ICOBI": 0.67}}, {"atoms": "2 S, bonded to 2 Al", "height_over_those_Å": 1.12, "Bader_charge_e": -1.53, "Löwdin_charge_e": -0.41, "S–Al": {"length_Å": 2.208, "ICOHP_eV": -6.59, "ICOBI": 0.99}}], "lowest_and_highest_added_atom_over_the_starting_top_Å": [0.99, 4.46], "mean_distance_to_the_nearest_like_added_atom_Å": {"S": 3.39}, "the_surface's_atoms": [{"atoms": "4 Al, bonded to 1 S of the added atoms", "rise_Å": 0.0, "Bader_charge_e": [0.07, 0.43], "change_of_Löwdin_charge_e": 0.15, "back_bonds_an_atom": {"before": 11.0, "kept": 7.5, "broken": 3.5}, "kept_back_bonds": {"to": "Al", "length_Å": [2.834, 2.857], "ICOHP_eV": [-1.67, -1.93], "ICOBI": [0.233, 0.298]}}, {"atoms": "2 Al, bonded to 3 S of the added atoms", "rise_Å": 0.96, "Bader_charge_e": [-0.07, null], "change_of_Löwdin_charge_e": 0.37, "back_bonds_an_atom": {"before": 7.0, "kept": 2.0, "broken": 5.0, "new": {"Al": 1.0}}, "kept_back_bonds": {"to": "Al", "length_Å": [2.777, 2.919], "ICOHP_eV": [-2.09, -2.63], "ICOBI": [0.334, 0.414]}}, {"atoms": "6 lifted Al, bonded to 4 S of the added atoms", "rise_Å": 2.82, "Bader_charge_e": [-0.07, 2.35], "change_of_Löwdin_charge_e": 0.63, "back_bonds_an_atom": {"before": 7.0, "kept": 0.7, "broken": 6.3, "new": {"Al": 1.0}}, "kept_back_bonds": {"to": "Al", "length_Å": [2.82, 2.999], "ICOHP_eV": [-2.69, -0.61], "ICOBI": [0.472, 0.063]}}], "broken_back_bonds_in_the_cell": 42}, "levels_eV": {"work_function_before_and_after": {"r²SCAN+rVV10": [4.18, 4.63], "RPBE": [4.03, 4.5], "rev-vdW-DF2": [4.26, 4.75]}, "its_change": {"r²SCAN+rVV10": 0.45, "RPBE": 0.47, "rev-vdW-DF2": 0.49}}, "other_structures": {"others_that_r²SCAN+rVV10_relaxed_to_within_0.01_to_0.2_eV_a_cell": 1}, "structure": {"about": "Relaxed in r²SCAN+rVV10, in Cartesian Å, and without its 40 deepest atoms.", "cell": [[11.281, 0.0, 0.0], [0.0, 7.977, 0.0], [0.0, 0.0, 29.0]], "added": ["S 2.08 0.64 16.28", "S 7.72 4.63 16.28", "S 6.14 0.21 15.85", "S 0.50 4.19 15.85", "S 4.20 5.58 14.92", "S 9.84 1.59 14.92", "S 9.72 4.61 13.10", "S 4.08 0.62 13.10", "S 1.60 2.67 12.96", "S 7.24 6.66 12.96", "S 1.41 6.51 12.80", "S 7.05 2.52 12.80"], "others": ["Al 9.54 3.90 15.28", "Al 3.90 7.89 15.28", "Al 0.86 2.00 15.03", "Al 6.50 5.99 15.03", "Al 6.28 0.60 13.59", "Al 0.64 4.59 13.59", "Al 3.73 6.31 12.77", "Al 9.37 2.33 12.77", "Al 1.45 2.04 10.52", "Al 7.09 6.03 10.52", "Al 1.36 6.02 10.46", "Al 7.00 2.03 10.46", "Al 9.94 1.90 10.36", "Al 4.30 5.89 10.36", "Al 9.86 6.00 10.26", "Al 4.22 2.01 10.26", "Al 5.66 7.96 9.11", "Al 0.02 3.97 9.11", "Al 8.45 3.96 9.11", "Al 2.81 7.95 9.11", "Al 8.42 0.03 9.08", "Al 2.78 4.02 9.08", "Al 0.05 0.01 9.06", "Al 5.69 4.00 9.06"]}, "run_times": ["r²SCAN+rVV10 relaxation of the starting surface in our DFT code, with other functionals' single points (64 atoms): 290 s on 16 vCPUs (AMD EPYC).", "r²SCAN+rVV10 relaxations of a gas in our DFT code, with other functionals' single points, 5 runs (1 to 3 atoms): 29 to 1,029 s each on 8 vCPUs (AMD EPYC).", "relaxations with the treatment undone, on the learned potential PET-MAD-S (1.6): 48 s on 32 vCPUs (AMD EPYC 9755).", "r²SCAN+rVV10 relaxations of the surfaces that products leave behind, in our DFT code, with other functionals' single points, 2 runs (63 to 75 atoms): 539 to 581 s each on 32 vCPUs (AMD EPYC, AMD EPYC 9755).", "basin hopping on the learned potentials PET-MAD-XS and PET-MAD-S (1.6), 2 runs (76 atoms): 1,669 to 1,912 s each on 16 vCPUs (AMD EPYC).", "random changes to structures, with no calculation: 8 s on 4 vCPUs (Intel Xeon).", "relaxations with a learned potential, and not DFT, 2 runs (76 atoms): 1 to 27 s each on one shared H100.", "r²SCAN+rVV10 relaxations of a coverage's candidates in our DFT code, with other functionals' single points (76 atoms): 1,391 s on 32 vCPUs (AMD EPYC 9755)."]}